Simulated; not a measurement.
{"formula": "RbCr3O8", "space_group": "C2/m", "property": "magnetic ordering temperature, exchange couplings and magnons", "method": {"name": "r²SCAN+U (U = 1 eV on Cr) fit to collinear orders' energies, with a classical Monte Carlo", "program": "The DFT code and UppASD 6.0.2", "known_error": "On oxides and fluorides with a U it was mostly too low, and came within a quarter of the measured ordering temperature for 7 of 9 in our first test but only 1 of 11 in a second, where it gave 0.1 to 2 times the measured one, and it was far too high for a ferromagnetic iodide."}, "notes": ["These values belong to the calculated collinear order, which may well not be the real one, and another order would have others.", "The couplings are from the energies of collinear orders, with the relaxed crystal held. 10 runs were made, in cells of up to 24 atoms. The k-meshes have 24 to 36 points.", "The model leaves out anisotropy, which can hold a collinear order against a small gain.", "The Curie–Weiss temperature is much rougher than an ordering temperature, and can have the wrong sign where couplings compete.", "A coupling's neighbours are the number of such pairs that an atom of its first site has, on average.", "With the same couplings, quantum spins S would have mean-field and Curie–Weiss temperatures (S + 1)/S times as large as these classical ones.", "With a U the couplings and magnons may still be too strong. Classical spins order too low, which can hide that in the temperature.", "An element's sites are numbered as they come in the structure.", "The remaining notes are on the crystal's structure and ground state.", "In our tests on oxides, the gap in r²SCAN with a U missed measured ones by 0.5 eV on average, and was about as often too wide as too narrow.", "r²SCAN+U can choose the wrong magnetic order, or give one to a crystal that really has none."], "caution": "Some of these results are doubtful; see the notes after them.", "structure": {"cell": {"a": 8.614, "b": 5.451, "c": 8.017, "beta": 95.83}, "sites": [["Rb", "2a", 0, 0, 0], ["Cr", "2c", 0, 0, 0.5], ["Cr", "4i", 0.3754, 0, 0.6953], ["O", "4i", 0.2248, 0, 0.5534], ["O", "4i", 0.323, 0, 0.8809], ["O", "8j", 0.0176, 0.2496, 0.3273]], "relaxed_in": "r²SCAN+U (U = 1 eV on Cr)", "starting_structure": "a calculated one from the Materials Project"}, "values": {"neel_temperature_K": null, "mean_field_temperature_K": null, "curie_weiss_temperature_K": -12, "model_keeps_the_order": false, "magnon_bandwidth_meV": null, "mean_spins_with_what_they_induce_μB": {"Cr1": 3.0}, "chief_couplings": [{"pair": "Cr1–Cr1", "distance_Å": 5.1, "neighbours": 4, "spins": "half opposed", "J_meV": 1.82}, {"pair": "Cr1–Cr1", "distance_Å": 5.45, "neighbours": 2, "spins": "opposed", "J_meV": -5.14}, {"pair": "Cr1–Cr1", "distance_Å": 8.02, "neighbours": 2, "spins": "parallel", "J_meV": 0.0}]}, "ground_state": {"method": "r²SCAN+U", "program": "dft", "energy_above_hull_meV_per_atom": 0, "magnetic_order": "antiferromagnetic"}, "notes_on_the_results": {"notes": ["They are fitted to E = −Σ J e·e over pairs of unit vectors, so a positive J favours parallel spins. There are 4 couplings, out to 9.1 Å, which take in those of longer bonds. Of the couplings, 1 is too small to tell from none, and taken as none. The fit has no separate term for one bond within that reach. The fit misses the energies by 0.00 meV per spin, where those energies span 14 meV per spin.", "All of one atom's couplings add up to: Cr1 +10.3 meV. In such a sum each counts as positive where it favours this order. In the model, parallel spins lie 6.6 meV per spin above this order, with the structure held.", "Cooled in UppASD, the model ends in a spiral or canted state, 0.32 meV per spin below this order. That gain is 5.9% of the cooled state's energy. In that state the Cr1–Cr1 pairs at 5.10 Å that are opposed in this order have a mean cosine of +0.17, and the Cr1–Cr1 pairs at 5.10 Å that are parallel in this order have a mean cosine of +0.17.", "In a classical Monte Carlo (UppASD) the cooled state orders at 7.9 K, against 42 K in mean field. Since that state isn't the collinear order that was calculated, neither of its temperatures is given as a value. In one direction its order has next to no stiffness, since its layers or chains are hardly coupled or since couplings cancel, and a lone layer or chain of such spins never quite orders. So the Monte Carlo's figure is only an estimate: the temperature at which the order spreads across the finite sample that was simulated, or across one of its layers. Whether and where the real crystal orders would depend on its anisotropy and on quantum fluctuations, which are left out."]}, "run_times": {"this_property": ["r²SCAN+U single point, 4 runs (24 atoms, spin-polarised): from 10 s (32 k-points) to 13 s (36 k-points) on 16 vCPUs (AMD EPYC), summing to 47 s.", "r²SCAN+U single point, 6 runs (24 atoms, 24 k-points, spin-polarised): 18 to 26 s each on 4 vCPUs (AMD EPYC), summing to 2.2 min.", "UppASD, classical Heisenberg Monte Carlo temperature scan with the model's ground state (2 spins and 8 couplings per cell, supercells of some thousands of spins): 22 s on 16 vCPUs (Intel Xeon).", "Together these used 27 vCPU-minutes."]}}